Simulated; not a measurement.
{"formula": "Na2Rh2GeO6", "space_group": "C2/m", "property": "Bader charges", "method": {"name": "r²SCAN, with Bader's analysis of the density", "program": "our DFT code", "known_error": "In our tests on over 100 crystals, our DFT code's and VASP's mean charges of an element differed by 0.01 e in the median, and by about 0.3 e at most, in perchlorates, where our DFT code's match a calculation with all the electrons."}, "notes": ["A Bader charge is not an oxidation state: in a salt it's usually smaller, and in an alloy it also counts how the atoms share the space.", "Our own script averages the atoms' charges, and gives any maximum of the density on a bond between two like atoms of a non-metal or metalloid to those atoms.", "The remaining notes are on the crystal's structure and ground state.", "In our tests on compounds of Rh, Ir, Pd, Pt or Au with oxygen or a halogen, the gap in r²SCAN was typically 30 to 50% narrower than HSE06's, which may itself be too wide."], "values": {"mean_charges_e": {"Na": 0.88, "Rh": 1.31, "Ge": 2.39, "O": -1.13}, "mean_basin_volumes_Å3": {"Na": 8.0, "Rh": 12.3, "Ge": 6.7, "O": 13.0}}, "structure": {"cell": {"a": 5.217, "b": 9.026, "c": 5.642, "beta": 109.04}, "sites": [["Na", "4g", 0, 0.1729, 0], ["Rh", "4h", 0, 0.334, 0.5], ["Ge", "2c", 0, 0, 0.5], ["O", "4i", 0.2435, 0, 0.3096], ["O", "8j", 0.225, 0.1609, 0.6901]], "relaxed_in": "r²SCAN", "starting_structure": "a calculated one from the Alexandria database"}, "ground_state": {"method": "r²SCAN", "program": "our DFT code", "energy_above_hull_meV_per_atom": 0, "magnetic_order": "none"}, "run_times": {"this_property": ["Our DFT code, r²SCAN single point with Bader charges (11 atoms, 288 k-points): 37 s on 4 vCPUs (Intel Xeon)."]}}